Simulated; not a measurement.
{"formula": "SnP2O7", "space_group": "Pa-3", "property": "elastic stiffness", "method": {"name": "r²SCAN, from the stresses under strains of about 1% with the atoms relaxed, at 0 K", "program": "dft", "known_error": "In our tests of r²SCAN on semiconductors and insulators without moments, the bulk modulus was typically 6% from the measured one (167 crystals), and the shear modulus 4%, mostly too high (57)."}, "notes": ["The constants are the independent ones, in Voigt's notation.", "The first three moduli are a polycrystal's, as Hill's means of Reuss's and Voigt's bounds, and they give the sound speeds and the Debye temperature. The hydrostatic bulk modulus is a single crystal's, in the limit of zero pressure. The minimum conductivity is Cahill's estimate of what vibrations alone would carry in the same solid fully disordered, at high temperature, and isn't the crystal's.", "An elastically stable crystal can still have unstable vibrations.", "The values leave out spin–orbit coupling.", "The remaining notes are on the crystal's structure and ground state.", "A real form can lie above another if it is made at high pressure or temperature. DFT can also misrank two forms, as r²SCAN puts rutile above anatase, and hcp Co above bcc.", "The gap in r²SCAN is typically 20 to 30% too narrow, by our tests."], "caution": "Some of these results are doubtful; see the notes after them.", "structure": {"cell": {"a": 8.274}, "sites": [["Sn", "4a", 0, 0, 0], ["P", "8c", 0.3898, 0.3898, 0.3898], ["O", "4b", 0.5, 0.5, 0.5], ["O", "24d", 0.053, 0.718, 0.4073]], "relaxed_in": "r²SCAN", "starting_structure": "a calculated one from the Open Quantum Materials Database"}, "values": {"bulk_modulus_GPa": 117, "shear_modulus_GPa": 23.9, "young_modulus_GPa": 67.1, "poisson_ratio": 0.4, "elastically_stable": true, "elastic_constants_GPa": {"C11": 219, "C12": 66.1, "C44": 8.0}, "density_g_per_cm3": 3.43, "hydrostatic_bulk_modulus_GPa": 117, "bulk_modulus_bounds_GPa": [117, 117], "shear_modulus_bounds_GPa": [12.4, 35.4], "universal_anisotropy_index": 9.3, "bulk_over_shear_modulus": 4.9, "young_moduli_along_x_y_z_GPa": [188, 188, 188], "linear_compressibilities_along_x_y_z_per_TPa": [2.85, 2.85, 2.85], "longitudinal_sound_speed_km_per_s": 6.59, "transverse_sound_speed_km_per_s": 2.64, "mean_sound_speed_km_per_s": 2.99, "debye_temperature_K": 368, "minimum_lattice_thermal_conductivity_W_per_m_K": 1.1}, "ground_state": {"method": "r²SCAN", "program": "dft", "energy_above_hull_meV_per_atom": 49, "magnetic_order": "none"}, "notes_on_the_results": {"notes": ["The crystal is so anisotropic that its polycrystal's shear modulus, and what follows from that, is only a rough guide.", "The remaining notes are on the crystal's structure and ground state.", "The crystal lies 49 meV per atom above another structure of this formula, one from the Materials Project in space group P-1."]}, "run_times": {"this_property": ["r²SCAN relaxation in a fixed cell for the elastic constants, 3 runs (40 atoms, 32 k-points): from 15 s (2 steps) to 81 s (7 steps) on 16 vCPUs (Intel Xeon), summing to 2.9 min."]}}